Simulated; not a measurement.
{"material": "amorphous Zn₆₈Zr₂₁Ga₁₁ oxide", "family": "amorphous oxide semiconductors", "design": {"base": "Zn", "second": "Ga", "second_percent": 11, "third": "Zr", "third_percent": 21, "fourth": null, "fourth_percent": 0}, "nominal_atomic_percent": {"Ga": 4.86, "O": 55.85, "Zn": 30.02, "Zr": 9.27}, "method": "One cell of this glass, which learned potentials quenched from the melt and DFT then relaxed. One cell's values scatter about the glass's. Springs kept the hot anions from pairing. So fast a quench leaves more disorder than a real glass has, and the composition may really crystallise or unmix. VASP then calculated the cells in r²SCAN+rVV10 at one k-point, without spin. A cell counts as relaxed if no force is over 0.15 eV/Å. A learned potential proposes how the ions follow a strain or a field, and directions in which it slides are pinned. That can leave one cell's modulus a fifth too high. The moduli are Voigt's averages, an upper bound. Neighbours are counted within 1.32 times the cation's usual distance to its three nearest anions, and their means are over the cations. The mean bond length averages each kind of bond's median. The formation energy is from the elements' crystals and molecules, whose runs had their own cutoff and k-meshes, with no correction. The electrons' responses are plain r²SCAN's. ε∞ is from our DFT code, by perturbation theory on a 3×3×3 mesh, with the cells as VASP had relaxed them. The ions' part of κ is VASP's, with Born charges from a finite field at one k-point. The spectrum is VASP's, of independent electrons on a 3×3×3 mesh, with the empty bands raised by HSE06's shift. Tauc's line is fitted where α is 30,000 to 200,000 per cm, and no gap is given where it ends well below the cells' lowest transitions. The index is at 633 nm, from our DFT code's ε∞, with that spectrum's dispersion.", "check_against_measurements": {"summary": "Against measurements on dense films and bulk glasses of oxides and oxynitrides, this method's mean error, and its root-mean-square error in a change, were: density 1% low and 5% (45 cases); Young's modulus 18% low and 21% (29 cases); index 1% high and 3% (34 cases); dielectric constant κ 3% low and 37% (76 cases); Tauc gap 13% low and 23% (31 cases, and 1 with no value). Over amorphous materials of all sorts, they were 1% high and 2% for 50 bond lengths, and 1% high and 13% for 53 coordination numbers. No formation energy or thermal conductivity was compared. Those cases had ε∞ from VASP's finite field at one k-point, so the index and κ with our DFT code's ε∞ haven't been compared with measurements.", "properties": {"density": {"bar": "met", "least_change_taken_as_resolved": "12%"}, "Young's modulus": {"bar": "missed, with an error in a change of 21% (23% among films), against a bar of 11% and 64% for predicting no change", "least_change_taken_as_resolved": "26%"}, "refractive index": {"bar": "missed, with an error in a change of 4.1% among films, against a bar of 3.5% and 19% for predicting no change", "least_change_taken_as_resolved": "7%"}, "dielectric constant κ": {"bar": "missed, with an error in a change of 37% (45% among films), against a bar of 15% and 90% for predicting no change", "least_change_taken_as_resolved": "57%"}, "mean bond length": {"bar": "missed, with an error in a change of 2.7% among films, against a bar of 2% and 22% for predicting no change", "least_change_taken_as_resolved": "4%"}, "mean coordination number": {"bar": "missed, with an error in a change of 13% (15% among films), against a bar of 10% and 69% for predicting no change", "least_change_taken_as_resolved": "17%"}}}, "atoms_in_the_cell": {"Ga": 4, "O": 56, "Zn": 30, "Zr": 10}, "density_g_per_cm3": 5.506, "youngs_modulus_gpa": 98.388, "mean_coordination": 4.659, "mean_bond_length_angstrom": 2.015, "formation_energy_ev_per_atom": -2.211, "static_dielectric_constant": 15.936, "refractive_index": 2.072, "bulk_modulus_gpa": 83.363, "shear_modulus_gpa": 37.746, "electronic_dielectric_constant": 4.143, "hse06_gap_between_levels_at_gamma_ev": 3.674, "failures": [], "structure_from_the_learned_potential": {"cubic_cell_side_angstrom": 10.713, "positions_angstrom": {"Ga": [[7.242, 5.619, 5.204], [3.643, 6.123, 3.205], [2.63, 6.716, 0.415], [9.767, 3.714, 5.099]], "O": [[10.064, 8.039, 6.372], [3.78, 7.429, 1.648], [1.299, 10.493, 9.173], [0.68, 3.016, 8.763], [3.089, 2.529, 9.76], [0.271, 1.139, 3.815], [4.481, 7.149, 4.501], [0.376, 1.736, 0.696], [7.386, 7.453, 5.277], [4.729, 4.965, 2.166], [6.436, 10.267, 0.16], [0.822, 3.54, 5.661], [2.778, 5.036, 10.493], [3.877, 2.664, 7.118], [6.083, 7.691, 10.329], [0.91, 7.252, 0.684], [0.256, 5.969, 8.376], [8.821, 5.014, 6.098], [7.581, 4.911, 0.936], [5.551, 2.421, 4.166], [8.307, 4.396, 8.839], [5.318, 5.119, 9.408], [6.755, 7.76, 2.267], [0.937, 9.805, 1.306], [4.238, 0.202, 8.704], [1.786, 6.346, 3.218], [4.452, 10.199, 5.671], [10.245, 4.014, 3.304], [9.641, 0.23, 6.418], [2.923, 5.428, 7.371], [4.799, 7.915, 7.323], [2.992, 1.357, 3.728], [9.769, 9.314, 3.514], [7.107, 9.842, 8.03], [1.941, 8.505, 7.06], [1.923, 9.142, 3.773], [8.883, 9.722, 0.701], [5.108, 9.751, 3.078], [3.413, 4.395, 4.304], [4.927, 2.448, 1.085], [5.912, 4.939, 6.291], [7.709, 7.137, 8.25], [10.382, 4.439, 0.321], [8.577, 2.362, 5.011], [9.661, 6.851, 2.877], [8.728, 7.161, 10.626], [1.844, 0.415, 6.722], [7.408, 4.823, 3.605], [6.956, 2.03, 7.392], [8.871, 1.28, 9.783], [8.37, 1.574, 2.437], [7.262, 10.331, 4.637], [2.991, 7.788, 9.607], [3.689, 10.251, 0.757], [2.125, 3.458, 2.03], [9.725, 9.395, 8.938]], "Zn": [[5.274, 1.437, 7.717], [5.524, 0.52, 4.422], [4.642, 4.244, 0.332], [10.277, 2.276, 2.37], [9.249, 5.089, 2.001], [10.419, 6.254, 10.239], [4.759, 7.053, 9.053], [3.703, 8.961, 4.255], [4.256, 6.292, 6.217], [7.719, 0.791, 0.838], [9.371, 6.532, 7.4], [9.534, 3.122, 9.587], [2.096, 1.597, 8.284], [4.299, 1.099, 10.531], [3.821, 4.065, 8.487], [8.605, 8.099, 1.762], [1.106, 4.372, 7.412], [6.504, 8.638, 3.988], [7.339, 2.871, 3.519], [1.636, 1.63, 5.21], [4.636, 3.531, 5.605], [1.904, 6.933, 8.113], [1.43, 4.478, 3.728], [8.251, 0.701, 7.804], [7.374, 3.832, 7.259], [1.739, 0.162, 2.812], [6.459, 5.842, 2.234], [6.735, 8.314, 6.936], [9.277, 7.823, 4.67], [2.292, 9.457, 10.5]], "Zr": [[3.546, 9.694, 7.286], [5.191, 8.98, 1.203], [10.438, 10.701, 10.52], [0.211, 9.637, 7.297], [3.935, 2.883, 2.827], [9.091, 0.388, 4.434], [7.31, 5.77, 9.881], [0.705, 8.062, 2.621], [1.475, 3.408, 0.111], [7.762, 8.926, 9.694]]}}, "structure_relaxed_by_dft": {"cubic_cell_side_angstrom": 10.688, "positions_angstrom": {"Ga": [[7.223, 5.589, 5.196], [3.648, 6.119, 3.202], [2.637, 6.701, 0.398], [9.747, 3.685, 5.09]], "O": [[10.028, 8.026, 6.344], [3.757, 7.439, 1.653], [1.294, 10.472, 9.129], [0.706, 2.992, 8.746], [3.125, 2.515, 9.776], [0.261, 1.093, 3.785], [4.496, 7.182, 4.476], [0.401, 1.718, 0.699], [7.373, 7.42, 5.268], [4.72, 4.958, 2.145], [6.352, 10.3, 0.134], [0.836, 3.512, 5.635], [2.799, 5.02, 10.446], [3.863, 2.609, 7.137], [6.05, 7.693, 10.306], [0.908, 7.196, 0.69], [0.255, 5.942, 8.356], [8.805, 4.993, 6.088], [7.578, 4.884, 0.924], [5.534, 2.411, 4.187], [8.31, 4.424, 8.812], [5.328, 5.108, 9.378], [6.718, 7.762, 2.247], [0.905, 9.748, 1.265], [4.22, 0.147, 8.733], [1.786, 6.324, 3.241], [4.445, 10.194, 5.68], [10.222, 3.985, 3.292], [9.631, 0.237, 6.387], [2.93, 5.406, 7.353], [4.798, 7.901, 7.288], [2.988, 1.343, 3.698], [9.695, 9.278, 3.444], [7.074, 9.865, 8.003], [1.933, 8.457, 7.025], [1.881, 9.14, 3.762], [8.807, 9.742, 0.673], [5.103, 9.761, 3.079], [3.438, 4.389, 4.299], [4.995, 2.44, 1.114], [5.88, 4.92, 6.285], [7.685, 7.15, 8.237], [10.375, 4.418, 0.314], [8.535, 2.341, 5.01], [9.64, 6.827, 2.871], [8.697, 7.175, 10.626], [1.845, 0.387, 6.694], [7.39, 4.819, 3.579], [6.923, 2.044, 7.408], [8.848, 1.303, 9.756], [8.327, 1.555, 2.443], [7.251, 10.227, 4.692], [2.989, 7.795, 9.574], [3.621, 10.267, 0.854], [2.151, 3.455, 2.023], [9.687, 9.38, 8.905]], "Zn": [[5.272, 1.365, 7.734], [5.568, 0.515, 4.446], [4.656, 4.214, 0.32], [10.246, 2.255, 2.356], [9.235, 5.076, 1.999], [10.37, 6.245, 10.215], [4.747, 7.041, 9.014], [3.661, 9.014, 4.248], [4.25, 6.287, 6.188], [7.665, 0.838, 0.807], [9.346, 6.516, 7.386], [9.522, 3.138, 9.566], [2.134, 1.588, 8.262], [4.354, 1.072, 10.544], [3.833, 4.046, 8.477], [8.578, 8.161, 1.812], [1.119, 4.349, 7.388], [6.396, 8.551, 4.012], [7.31, 2.877, 3.503], [1.629, 1.58, 5.169], [4.607, 3.5, 5.631], [1.899, 6.902, 8.101], [1.436, 4.453, 3.741], [8.255, 0.731, 7.753], [7.342, 3.841, 7.268], [1.759, 0.163, 2.719], [6.453, 5.84, 2.207], [6.733, 8.342, 6.89], [9.245, 7.787, 4.642], [2.303, 9.46, 10.462]], "Zr": [[3.527, 9.654, 7.282], [5.163, 8.986, 1.213], [10.399, 10.676, 10.482], [0.218, 9.613, 7.268], [3.954, 2.87, 2.827], [9.046, 0.375, 4.403], [7.296, 5.782, 9.865], [0.705, 8.02, 2.608], [1.494, 3.391, 0.107], [7.714, 8.932, 9.662]]}}, "run_times": ["r²SCAN response to a field in our DFT code, 4 runs (97 to 104 atoms): 25 to 31 s each on one H100."]}